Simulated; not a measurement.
{"formula": "Sc4TiAl3", "space_group": "P4/mmm", "property": "optical response and colour of a metal", "method": {"name": "r²SCAN", "program": "dft", "known_error": "In our tests on 21 metals, its reflectance near 633 nm missed the measured one by 4 percentage points in the median, but by 19 to 28 in copper, TiN and AuAl₂, and in an earlier test by 38 in VN."}, "notes": ["The spectrum is that of independent particles, without local fields or spin–orbit coupling. The free electrons' damping isn't calculated, but taken as 0.1 eV. The transitions between bands are smeared by 0.1 eV, and their lifetimes, which would smooth peaks and dips, are left out.", "A reflectance is a flat surface's at normal incidence, and the colour is that of its mirror reflection in daylight. They and ε are means over polarisations. The film is free-standing and has that mean ε, and the sunlight is AM1.5G. The sphere is far smaller than the wavelength, and a value for a range is a mean over photon energy. The dip is the lowest clear local minimum from 390 to 750 nm, and its place is only rough.", "These are the figures of the magnetic order that is given, and can change much with that order. The plasma energy and colour can be far off if the moments are false.", "The lowest plasmon is taken as the first energy at which ε₁ rises through zero with an ε₂ under 2, or under 5 if that zero is sharp. The strongest peak of energy loss can lie far higher. Over 8 eV ε₁ often grazes zero, so the plasmon can be many eV wide, and another zero could have counted. Its energy hasn't been tested against measurement.", "The remaining notes are on the crystal's structure and ground state.", "r²SCAN can give a metal moments that are too large, or that the real one lacks, and can choose the wrong order."], "structure": {"cell": {"a": 4.816, "c": 6.843}, "sites": [["Sc", "4i", 0, 0.5, 0.2529], ["Ti", "1a", 0, 0, 0], ["Al", "1b", 0, 0, 0.5], ["Al", "1c", 0.5, 0.5, 0], ["Al", "1d", 0.5, 0.5, 0.5]], "relaxed_in": "r²SCAN", "starting_structure": "a calculated one from the Alexandria database"}, "values": {"unscreened_plasma_energy_of_free_electrons_eV": 2.78, "polarisation_of_plasmon_and_onset": "none, as they are those of the mean ε", "lowest_plasmon_eV": 14.22, "interband_onset_eV": null, "reflectance_percent": {"450 nm": 51, "550 nm": 54, "633 nm": 58, "650 nm": 58}, "permittivity_at_633_nm": {"ε1": -1.3, "ε2": 24}, "dip_in_reflectance": {"wavelength_nm": 420, "reflectance_percent": 49}, "interband_ε2": {"0.5 eV": 21, "0.75 eV": 25, "1 eV": 24, "1.25 eV": 24, "1.5 eV": 30, "2 eV": 23, "3 eV": 14, "5 eV": 7.3}, "plasmonic_quality_−ε1/ε2_at_633_nm": 0.05, "colour_CIELAB": {"L*": 79, "a*": 2, "b*": 4, "C*": 4}, "sunlight_absorbed_by_an_opaque_piece_percent": 46, "daylight_through_a_10_nm_film_percent": 23, "width_of_hyperbolic_range_eV": 0.0, "absorption_of_a_small_sphere_in_water_um2_per_um3": {"400 to 700 nm": 15, "700 to 1350 nm": 3.8}, "mean_interband_ε2_from_800_to_2500_nm": 25}, "ground_state": {"method": "r²SCAN", "program": "dft", "energy_above_hull_meV_per_atom": 9, "magnetic_order": "ferromagnetic"}, "notes_on_the_results": {"notes": ["The mean ε₁ first rises through zero at 0.48 eV, but with an ε₂ of 28 that is too damped to count as a plasmon. The lowest zero that is sharp, or has little loss, is the plasmon at 14.22 eV.", "Up to 8 eV, the mean ε₂ of the transitions between bands has a local peak of 30 at 1.6 eV. It is already over 1 at 0.3 eV, the lowest energy that is looked at, so no onset is given. A clear window, in which it stays under 1 just above the plasmon, is looked for only where the plasmon lies under 5 eV.", "At 633 nm, by axis, ε is −2.8 + 25i across c and 1.7 + 24i along c. Depending on the polarisation, it reflects 59% across c and 55% along c, a contrast of 4 points.", "The absorption of a small sphere of it in water has no strong, clear peak between 0.5 and 5 eV, but rises to 72 μm² per μm³ by 5 eV. The sphere's plasmon needs ε₁ near −3.5 and a small ε₂.", "From 1.84 eV to 2.52 eV, ε₁ is negative for one polarisation and positive for another, and that is the widest of several such stretches. But to count as hyperbolic it has to be larger in size than ε₂ in both, and no such range is 0.05 eV wide. Within that stretch it comes nearest at 1.91 eV, where ε is −2.1 + 26i across c and 1.9 + 25i along c."]}, "run_times": {"this_property": ["r²SCAN single point with independent-particle optics (8 atoms, 576 k-points, 107 bands, k·p interpolation between the k-points, spin-polarised): 2.9 min on 4 vCPUs (AMD EPYC)."]}}